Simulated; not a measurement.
{"formula": "Ca3Co8B6", "space_group": "Fmmm", "property": "Bader charges", "method": {"name": "r²SCAN, with Bader's analysis of the density", "program": "our DFT code", "known_error": "In our tests on over 100 crystals, our DFT code's and VASP's mean charges of an element differed by 0.01 e in the median, and by about 0.3 e at most, in perchlorates, where our DFT code's match a calculation with all the electrons."}, "notes": ["Sites are numbered by element in the order of the structure's list, and are given only where an element's atoms differ by 0.05 e or more.", "A Bader charge is not an oxidation state: in a salt it's usually smaller, and in an alloy it also counts how the atoms share the space.", "Our own script averages the atoms' charges, and gives any maximum of the density on a bond between two like atoms of a non-metal or metalloid to those atoms.", "Electrons between the atoms, as in an electride, count as an atom's unless the density has a maximum there.", "The remaining notes are on the crystal's structure and ground state.", "r²SCAN puts the magnetic metals Cr, Fe and Co too low in energy beside many of their compounds, so one that has been made can seem unstable, most of all where that element is among its competing phases."], "structure": {"cell": {"a": 5.103, "b": 9.152, "c": 15.953}, "sites": [["Ca", "4a", 0, 0, 0], ["Ca", "8i", 0, 0, 0.1829], ["Co", "8f", 0.25, 0.25, 0.25], ["Co", "8i", 0, 0, 0.416], ["Co", "16j", 0.25, 0.25, 0.0854], ["B", "8h", 0, 0.3347, 0], ["B", "16m", 0, 0.1616, 0.3303]], "relaxed_in": "r²SCAN", "starting_structure": "a guess, made by putting other elements into another crystal's structure, and relaxing or resizing it with learned potentials"}, "values": {"mean_charges_e": {"Ca": 1.33, "Co": -0.16, "B": -0.45}, "charges_of_unlike_sites_e": {"Co1": -0.2, "Co2": -0.21, "Co3": -0.12}, "mean_basin_volumes_Å3": {"Ca": 11.7, "Co": 12.0, "B": 9.1}}, "ground_state": {"method": "r²SCAN", "program": "our DFT code", "energy_above_hull_meV_per_atom": 43, "magnetic_order": "none"}, "run_times": {"this_property": ["Our DFT code, r²SCAN single point with Bader charges (17 atoms, 480 k-points): 26 s on 16 vCPUs (AMD EPYC)."]}}